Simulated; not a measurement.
{"formula": "Ca6Pt5", "space_group": "Immm", "property": "optical response and colour of a metal", "method": {"name": "r²SCAN", "program": "dft", "known_error": "In our tests on 21 metals, its reflectance near 633 nm missed the measured one by 4 percentage points in the median, but by 19 to 28 in copper, TiN and AuAl₂, and in an earlier test by 38 in VN."}, "notes": ["The spectrum is that of independent particles, without local fields or spin–orbit coupling. The free electrons' damping isn't calculated, but taken as 0.1 eV. The transitions between bands are smeared by 0.1 eV, and their lifetimes, which would smooth peaks and dips, are left out.", "A reflectance is a flat surface's at normal incidence, and the colour is that of its mirror reflection in daylight. They and ε are means over polarisations. The film is free-standing and has that mean ε, and the sunlight is AM1.5G. The sphere is far smaller than the wavelength, and a value for a range is a mean over photon energy.", "The lowest plasmon is taken as the first energy at which ε₁ rises through zero with an ε₂ under 2, or under 5 if that zero is sharp. The strongest peak of energy loss can lie far higher. Over 8 eV ε₁ often grazes zero, so the plasmon can be many eV wide, and another zero could have counted. Its energy hasn't been tested against measurement."], "values": {"unscreened_plasma_energy_of_free_electrons_eV": 3.33, "least_unscreened_plasma_energy_over_polarisations_eV": 3.24, "polarisation_of_plasmon_and_onset": "none, as they are those of the mean ε", "lowest_plasmon_eV": 10.46, "interband_onset_eV": null, "reflectance_percent": {"450 nm": 54, "550 nm": 65, "633 nm": 68, "650 nm": 69}, "permittivity_at_633_nm": {"ε1": -12, "ε2": 16}, "interband_ε2": {"0.5 eV": 44, "0.75 eV": 59, "1 eV": 38, "1.25 eV": 29, "1.5 eV": 26, "2 eV": 15, "3 eV": 5.1, "5 eV": 4.3}, "plasmonic_quality_−ε1/ε2_at_633_nm": 0.72, "colour_CIELAB": {"L*": 84, "a*": -1, "b*": 10, "C*": 10}, "sunlight_absorbed_by_an_opaque_piece_percent": 37, "daylight_through_a_10_nm_film_percent": 34, "width_of_hyperbolic_range_eV": 0.0, "absorption_of_a_small_sphere_in_water_um2_per_um3": {"400 to 700 nm": 31, "700 to 1350 nm": 4.9}, "mean_interband_ε2_from_800_to_2500_nm": 40}, "structure": {"cell": {"a": 4.89, "b": 6.973, "c": 14.688}, "sites": [["Ca", "4g", 0, 0.2483, 0], ["Ca", "8l", 0, 0.2509, 0.3317], ["Pt", "2b", 0, 0.5, 0.5], ["Pt", "4i", 0, 0, 0.1662], ["Pt", "4j", 0.5, 0, 0.3337]], "relaxed_in": "r²SCAN", "starting_structure": "a calculated one from the Alexandria database"}, "ground_state": {"method": "r²SCAN", "program": "dft", "energy_above_hull_meV_per_atom": 38, "magnetic_order": "none"}, "notes_on_the_results": {"notes": ["The free electrons' plasma energy is 3.33 eV (3.5 along a, 3.2 along b and 3.3 along c). The mean ε₁ first rises through zero at 0.47 eV, but with an ε₂ of 53 that is too damped to count as a plasmon. The lowest zero that is sharp, or has little loss, is the plasmon at 10.46 eV.", "Up to 8 eV, the mean ε₂ of the transitions between bands has local peaks of 59 at 0.7 eV and 6.7 at 6.0 eV. It is already over 1 at 0.3 eV, the lowest energy that is looked at, so no onset is given. A clear window, in which it stays under 1 just above the plasmon, is looked for only where the plasmon lies under 5 eV.", "At 633 nm, depending on the polarisation, it reflects 66% along a, 74% along b and 65% along c, a contrast of 9 points.", "Between 0.5 and 5 eV, a small sphere of it in water absorbs with its most prominent peak at 3.12 eV, where its cross-section for each volume is 65 μm² per μm³ and ε is −3.1 + 4.6i for the polarisation that absorbs most. The sphere's plasmon needs ε₁ near −3.5 and a small ε₂.", "From 3.34 eV to 4.39 eV, ε₁ is negative for one polarisation and positive for another, and that is the widest of several such stretches. But to count as hyperbolic it has to be larger in size than ε₂ in both, and no such range is 0.05 eV wide. Within that stretch it comes nearest at 4.19 eV, where ε is 0.14 + 4.3i along a, 0.58 + 4.6i along b and −0.53 + 4.4i along c."]}, "run_times": {"this_property": ["r²SCAN single point with independent-particle optics (11 atoms, 243 k-points, 202 bands, k·p interpolation between the k-points): 3.3 min on 4 vCPUs (AMD EPYC)."]}}